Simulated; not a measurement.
{"formula": "MnRh6Cu", "space_group": "P4/mmm", "property": "plasma frequency and Fermi velocity", "method": {"name": "r²SCAN", "program": "The DFT code and BoltzTraP2 26.3.1", "known_error": "In our tests on 28 metals, its plasma frequencies missed the measured ones by 13% in the median and were mostly too high, most of all in the magnets Fe and FeSn, at 1.7 and 2.6 times the measured."}, "notes": ["BoltzTraP2 interpolated the bands from 10736 irreducible k-points. The sums over the Fermi surface are at 300 K, without spin–orbit coupling. The plasma frequency is Drude's, unscreened. All electrons are taken to have one mean free path λ, which isn't calculated. Correlations that make electrons heavier are left out.", "These are the figures of the magnetic order that is given, and can change much with that order.", "The remaining notes are on the crystal's structure and ground state.", "r²SCAN can give a metal moments that are too large, or that the real one lacks, and can choose the wrong order."], "structure": {"cell": {"a": 3.784, "c": 7.538}, "sites": [["Mn", "1a", 0, 0, 0], ["Rh", "1c", 0.5, 0.5, 0], ["Rh", "1d", 0.5, 0.5, 0.5], ["Rh", "4i", 0, 0.5, 0.2509], ["Cu", "1b", 0, 0, 0.5]], "relaxed_in": "r²SCAN", "starting_structure": "a calculated one from the Alexandria database"}, "values": {"plasma_frequency_eV": 4.78, "rms_fermi_velocity_1e5_m_per_s": 2.96, "resistivity_times_mean_free_path_1e-16_ohm_m2": 7.44, "lowest_plasma_frequency_eV": 4.62, "highest_plasma_frequency_eV": 4.86, "resistivity_times_mean_free_path_along_best_axis_1e-16_ohm_m2": 7.19, "resistivity_times_mean_free_path_along_worst_axis_1e-16_ohm_m2": 8.0}, "ground_state": {"method": "r²SCAN", "program": "dft", "energy_above_hull_meV_per_atom": 61, "magnetic_order": "antiferromagnetic"}, "notes_on_the_results": {"notes": ["The plasma frequency is 4.86 eV in the ab plane and 4.62 along c, with a root mean square of 4.78. On their own k-mesh, these sums have 1.35 states per eV and atom at the Fermi level.", "The resistivity times λ is 7.19 × 10⁻¹⁶ Ω m² in the ab plane and 8.00 along c, with a harmonic mean of 7.44."]}, "run_times": {"this_property": ["r²SCAN single point with band energies, 75 runs (16 atoms, 392 k-points, spin-polarised): from 25 s (bands at 46 k-points) to 2.2 min (bands at 282 k-points) on 16 vCPUs, summing to 71 min.", "BoltzTraP2, band interpolation and Boltzmann transport, 5 runs (16 atoms): from 8 s (36 bands, 46 irreducible k-points) to 38 s (40 bands, 1,624 irreducible k-points) on 4 vCPUs (AMD EPYC), summing to 79 s.", "BoltzTraP2, band interpolation and Boltzmann transport, 2 runs (16 atoms, 40 bands): 1.9 min (3,919 irreducible k-points) and 11 min (10,736 irreducible k-points) on 32 vCPUs (Intel Xeon).", "Together these used 26 vCPU-hours."]}}